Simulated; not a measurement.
{"formula": "Sr2AgGaN", "space_group": "P2_1/m", "property": "plasma frequency and Fermi velocity", "method": {"name": "r²SCAN", "program": "The DFT code and BoltzTraP2 26.3.1", "known_error": "In our tests on 28 metals, its plasma frequencies missed the measured ones by 13% in the median and were mostly too high, most of all in the magnets Fe and FeSn, at 1.7 and 2.6 times the measured."}, "notes": ["BoltzTraP2 interpolated the bands from 1743 irreducible k-points. The sums over the Fermi surface are at 300 K, without spin–orbit coupling. The plasma frequency is Drude's, unscreened. All electrons are taken to have one mean free path λ, which isn't calculated. Correlations that make electrons heavier are left out."], "structure": {"cell": {"a": 7.482, "b": 4.029, "c": 8.655, "beta": 111.82}, "sites": [["Sr", "2e", 0.1781, 0.25, 0.3858], ["Sr", "2e", 0.1918, 0.25, 0.9664], ["Ag", "2e", 0.6706, 0.25, 0.2856], ["Ga", "2e", 0.5544, 0.25, 0.722], ["N", "2e", 0.8243, 0.25, 0.8288]], "relaxed_in": "r²SCAN", "starting_structure": "a calculated one from the Alexandria database"}, "values": {"plasma_frequency_eV": 3.06, "rms_fermi_velocity_1e5_m_per_s": 4.46, "resistivity_times_mean_free_path_1e-16_ohm_m2": 25.5, "lowest_plasma_frequency_eV": 1.72, "highest_plasma_frequency_eV": 4.36, "resistivity_times_mean_free_path_along_best_axis_1e-16_ohm_m2": 14.1, "resistivity_times_mean_free_path_along_worst_axis_1e-16_ohm_m2": 65.2}, "ground_state": {"method": "r²SCAN", "program": "dft", "energy_above_hull_meV_per_atom": 79, "magnetic_order": "none"}, "notes_on_the_results": {"notes": ["The plasma frequency is 4.36 eV along b, 2.48 at 5° from [101] and 1.72 at 4° from [10−1], with a root mean square of 3.06. On their own k-mesh, these sums have 0.44 states per eV and atom at the Fermi level.", "The resistivity times λ is 14.1 × 10⁻¹⁶ Ω m² along b, 31.6 at 11° from [101] and 65.2 at 2° from [10−1], with a harmonic mean of 25.5."]}, "run_times": {"this_property": ["r²SCAN single point with band energies, 8 runs (10 atoms, 192 k-points): from 13 s (bands at 95 k-points) to 36 s (bands at 871 k-points) on 16 vCPUs (AMD EPYC), summing to 2.9 min.", "BoltzTraP2, band interpolation and Boltzmann transport, 4 runs (10 atoms, 5 bands): from 3 s (95 irreducible k-points) to 16 s (1,743 irreducible k-points) on 4 vCPUs (AMD EPYC), summing to 26 s.", "Together these used 48 vCPU-minutes."]}}